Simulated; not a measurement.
{"formula": "La2Ni3Ru", "space_group": "R-3m", "property": "surface energy and work function", "of": {"face": "(1 0 -1 1)", "terminations": ["Ni, with La at 0.53 Å beneath it as cut", "La, with Ni2Ru at 1.58 Å beneath it as cut"]}, "method": {"name": "r²SCAN on a slab", "program": "dft", "known_error": "In our r²SCAN tests, work functions were 0.2 eV too low on average and up to 0.7 (37 faces of 16 crystals), and five elements' mean surface energies within 21% of measurement; compounds' are untested."}, "notes": ["The slab has no spin, so any moment that Ni would take up at the face is left out.", "The surface stress is rough: in our test on one face of a metal, it went from 0.8 to 1.9 N/m with the mesh and the thickness.", "The cut breaks 29.4 La–Ni (3.05 to 3.13 Å), 12.6 La–La (3.17 to 3.28 Å), 8.4 La–Ru (3.02 Å), 8.4 Ni–Ni (2.57 Å) and 4.2 Ni–Ru (2.65 Å) bonds per nm², for the two new faces together.", "The slab's two sides differ, so its energy and stress are their means, and any pair of numbers is in the order of the terminations.", "The slab is bare and stoichiometric. A learned potential (PET-OMat) chose its cut and starting positions, from which r²SCAN relaxed it, with its middle held. A reconstruction may have been missed, and no other thickness was tried."], "values": {"mean_surface_energy_J_per_m2": 1.32, "work_function_eV": [3.07, 2.04], "mean_tensile_surface_stress_averaged_over_directions_N_per_m": 4.0, "outer_atoms_move_out_from_slab_middle_A": [{"Ni": -0.31}, {"La": -0.06}]}, "structure": {"cell": {"a": 5.142, "c": 13.176}, "sites": [["La", "6c", 0, 0, 0.3755], ["Ni", "9d", 0.5, 0, 0.5], ["Ru", "3a", 0, 0, 0]], "relaxed_in": "r²SCAN", "starting_structure": "a guess, made by putting other elements into another crystal's structure, and relaxing or resizing it with learned potentials", "slab": {"atoms": 24, "thickness_A": 16.9, "surface_cell": {"a": 5.14, "b": 5.3, "gamma": 119.0}}}, "ground_state": {"method": "r²SCAN", "program": "dft", "energy_above_hull_meV_per_atom": 11, "magnetic_order": "none"}, "notes_on_the_results": {"notes": ["Another cut of this face gives 1.24 J/m²."]}, "run_times": {"this_property": ["The learned potential PET-OMat, first guess at the structure, which DFT may not use (6 atoms): 9 s on 4 vCPUs (AMD EPYC).", "The learned potential PET-OMat, screening and relaxations of candidate slabs, 3 runs (at most 112 atoms): from 46 s (1 face) to 5.5 min (12 faces) on 16 vCPUs (Intel Xeon), summing to 7.2 min.", "r²SCAN relaxation in a fixed cell, 7 runs (cell with vacuum): from 30 s (24 atoms, 64 k-points, 5 steps) to 4.7 min (48 atoms, 40 k-points, 10 steps) on 16 vCPUs, summing to 17 min.", "r²SCAN single point, 11 runs: from 30 s (24 atoms, 121 k-points, cell with vacuum) to 2.3 min (48 atoms, 77 k-points, cell with vacuum) on 16 vCPUs (AMD EPYC), summing to 14 min.", "r²SCAN single point, 3 runs (6 atoms): from 50 s (1,815 k-points) to 2.6 min (2,178 k-points) on 4 vCPUs, summing to 5.0 min.", "Together these used 11 vCPU-hours.", "These runs were for 7 cuts of its faces together."]}}